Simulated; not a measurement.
{"formula": "NiGaSi", "space_group": "F-43m", "property": "plasma frequency and Fermi velocity", "method": {"name": "r²SCAN", "program": "The DFT code and BoltzTraP2 26.3.1", "known_error": "In our tests on 28 metals, its plasma frequencies missed the measured ones by 13% in the median and were mostly too high, most of all in the magnets Fe and FeSn, at 1.7 and 2.6 times the measured."}, "notes": ["BoltzTraP2 interpolated the bands from 165 irreducible k-points. The sums over the Fermi surface are at 300 K, without spin–orbit coupling. The plasma frequency is Drude's, unscreened. All electrons are taken to have one mean free path λ, which isn't calculated. Correlations that make electrons heavier are left out."], "caution": "The crystal's structure or ground state is in some doubt; see the notes after the results.", "structure": {"cell": {"a": 5.497}, "sites": [["Ni", "4a", 0, 0, 0], ["Ga", "4c", 0.25, 0.25, 0.25], ["Si", "4d", 0.75, 0.75, 0.75]], "relaxed_in": "r²SCAN", "starting_structure": "a calculated one from the Alexandria database"}, "values": {"plasma_frequency_eV": 7.73, "rms_fermi_velocity_1e5_m_per_s": 10.3, "resistivity_times_mean_free_path_1e-16_ohm_m2": 8.61}, "ground_state": {"method": "r²SCAN", "program": "dft", "energy_above_hull_meV_per_atom": 23, "magnetic_order": "none"}, "notes_on_the_results": {"notes": ["On their own k-mesh, these sums have 0.30 states per eV and atom at the Fermi level.", "The remaining notes are on the crystal's structure and ground state.", "Another structure of this formula, one built by analogy with a form of PtGaSi, in space group P4/nmm, lies 23 meV per atom below the crystal."]}, "run_times": {"this_property": ["r²SCAN single point with band energies, 3 runs (3 atoms, 1,024 k-points): from 6 s (bands at 72 k-points) to 9 s (bands at 320 k-points) on 4 vCPUs (AMD EPYC), summing to 21 s.", "BoltzTraP2, band interpolation and Boltzmann transport, 2 runs (3 atoms, 3 bands): 9 s (72 irreducible k-points) and 12 s (165 irreducible k-points) on 4 vCPUs (AMD EPYC).", "Together these used 2.8 vCPU-minutes."]}}